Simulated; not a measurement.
{"formula": "PaRuGa2", "space_group": "P2_1/m", "property": "plasma frequency and Fermi velocity", "method": {"name": "r²SCAN", "program": "The DFT code and BoltzTraP2 26.3.1", "known_error": "In our tests on 28 metals, its plasma frequencies missed the measured ones by 13% in the median and were mostly too high, most of all in the magnets Fe and FeSn, at 1.7 and 2.6 times the measured."}, "notes": ["BoltzTraP2 interpolated the bands from 2967 irreducible k-points. The sums over the Fermi surface are at 300 K, without spin–orbit coupling. The plasma frequency is Drude's, unscreened. All electrons are taken to have one mean free path λ, which isn't calculated. Correlations that make electrons heavier are left out.", "In reality an actinide's 5f bands are much changed by spin–orbit coupling and by correlation, which are left out, so these figures are only a rough guide wherever those bands reach the Fermi level.", "The remaining notes are on the crystal's structure and ground state.", "Few compounds of Pa have been made, so a missing competing phase is likelier than usual.", "DFT can miss strong correlation in the 5f bands of protactinium, so the real states at the Fermi level may be quite different."], "values": {"plasma_frequency_eV": 2.97, "rms_fermi_velocity_1e5_m_per_s": 3.06, "resistivity_times_mean_free_path_1e-16_ohm_m2": 18.1, "lowest_plasma_frequency_eV": 2.14, "highest_plasma_frequency_eV": 3.64, "resistivity_times_mean_free_path_along_best_axis_1e-16_ohm_m2": 13.1, "resistivity_times_mean_free_path_along_worst_axis_1e-16_ohm_m2": 31.1}, "structure": {"cell": {"a": 4.418, "b": 6.904, "c": 5.026, "beta": 109.1}, "sites": [["Pa", "2e", 0.0557, 0.25, 0.1702], ["Ru", "2e", 0.8766, 0.25, 0.6415], ["Ga", "4f", 0.4027, 0.0523, 0.7362]], "relaxed_in": "r²SCAN", "starting_structure": "a calculated one from the Open Quantum Materials Database"}, "ground_state": {"method": "r²SCAN", "program": "dft", "energy_above_hull_meV_per_atom": 4, "magnetic_order": "none"}, "notes_on_the_results": {"notes": ["The plasma frequency is 3.64 eV at 9° from c, 2.95 along b and 2.14 at 9° from the normal to the bc plane, with a root mean square of 2.97. On their own k-mesh, these sums have 0.65 states per eV and atom at the Fermi level.", "The resistivity times λ is 13.1 × 10⁻¹⁶ Ω m² at 10° from c, 17.5 along b and 31.1 at 10° from the normal to the bc plane, with a harmonic mean of 18.1."]}, "run_times": {"this_property": ["r²SCAN single point with band energies, 8 runs (8 atoms, 320 k-points): from 7 s (bands at 410 k-points) to 38 s (bands at 1,483 k-points) on 16 vCPUs, summing to 2.9 min.", "BoltzTraP2, band interpolation and Boltzmann transport, 4 runs (8 atoms, 6 bands): from 3 s (161 irreducible k-points) to 54 s (2,967 irreducible k-points) on 4 vCPUs, summing to 67 s.", "Together these used 51 vCPU-minutes."]}}